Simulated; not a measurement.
{"material": "amorphous P₀.₉B₀.₁O₂.₄ on Ge", "family": "amorphous insulators on silicon, germanium and other cubic channels", "design": {"channel": "Ge", "host": "P", "guest": "B", "share": 0.1, "nitrogen": 0}, "what": "one periodic stack of amorphous P₀.₉B₀.₁O₂.₄ and Ge(001), with two interfaces", "formula": "B4Ge88O112P36", "method": "A stack is periodic, with two abrupt interfaces on Ge(001), and has no native oxide, interlayer, hydrogen or fixed charge. The insulator has just enough extra anions to take the electrons of the faces' cut bonds. The insulator was melted and quenched between the faces by the learned potential PET-MAD, with every mass set to 25 u, under restraints that keep the channel whole, its back bonds free of anions, the anions apart and the film unpolarised. Then r²SCAN relaxed it for up to about eight steps at one k-point, with the channel's inner planes held, and lined up the two sides by the potentials at their atoms. The insulator's edges are medians over 5 cells of the glass alone, which PET-MAD quenched and r²SCAN relaxed. They are from PBE0 with 1/ε∞ of exact exchange, in one snapshot of PET-MAD's zero-point and 300 K vibrations. The channel's edges are HSE06's at r²SCAN's lattice, with the valence edge raised as spin–orbit coupling raises r²SCAN's. The code is our DFT code, but for the channel's lattice and spin–orbit shift and the glass's ε∞, which are VASP's.", "check_against_measurements": {"summary": "This method failed its check, against internal photoemission from one group on 12 channels and photoemission from seven groups on silicon. Between channels, a change in the insulator's conduction edge over the channel's valence edge was 0.68 eV off (root mean square), where 0.5 was allowed and predicting no change gives 0.70. A change of insulator was 0.69 eV off for electrons, against 0.64, and 0.87 for holes, against 0.92. Without silica, both were about twice as far off as predicting no change. Against internal photoemission, the conduction edges of insulators other than silica lay 0.5 eV too low on silicon, on average, and 0.5 eV too high on germanium. Barriers for holes were 0.7 eV too high on average, and Al₂O₃'s and HfO₂'s on silicon 0.9 to 2.3 eV too high. Nine of the alloy channels weren't compared, SiGe among them. The channel's gap, which the barrier for electrons subtracts, is unchecked, as are the density, the permittivity and the bonds.", "properties": {}}, "caveats": ["The potential feels no long-range field, and it sets where the ions near the interface end up, and so the interface's dipole. Melting eight pairs again in r²SCAN moved their mean barriers by up to 0.7 eV, and the standard errors leave that out.", "A stack has a gap if r²SCAN gives it over 0.3 eV at its one k-point. The others are averaged in, and the mean is unsound if they are the majority.", "By our own rule, a cell is partly crystallised if its cations' strongest Bragg peak is over half a perfect crystal's. Glassy ones have 0.15 to 0.4 of it, and some lie between.", "The hybrid's gaps of these glasses can miss those of real films by about 2 eV either way. Silica's is 9.9 eV against a measured 8.9 (Afanas'ev and Stesmans, 2000)."], "this_stack": {"electron_barrier_ev": 3.514, "hole_barrier_ev": 5.492, "r2scan_gap_at_one_k_point_ev": 0.84}, "mean_of_all_stacks": {"electron_barrier_ev": 4.708, "hole_barrier_ev": 4.3, "percent_with_a_gap": 60.0}, "partly_crystallised": false, "strongest_bragg_peak_of_the_cations": 0.19, "mean_atom_of_the_channel_faces": {"bonds_to_insulator_anions": 2.125, "bonds_to_insulator_cations": 0.0, "bonds_along_the_face": 0.125, "share_with_under_four_bonds": 0.0}, "largest_force_left_ev_angstrom": 0.318, "quench_ps": 15.0, "structure_from_learned_potential": {"lattice_angstrom": [[11.361, 0.0, 0.0], [0.0, 11.361, 0.0], [0.0, 0.0, 34.823]], "sites_fractional": [["Ge", 0.0061, 0.969, 0.4041], ["Ge", 0.2784, 0.2698, 0.4058], ["Ge", 0.0286, 0.5218, 0.4074], ["Ge", 0.252, 0.7286, 0.4082], ["Ge", 0.4675, 0.9592, 0.4102], ["Ge", 0.7539, 0.2223, 0.4116], ["Ge", 0.4811, 0.4737, 0.4057], ["Ge", 0.7761, 0.7913, 0.409], ["Ge", 0.1288, 0.3739, 0.3675], ["Ge", 0.3817, 0.1193, 0.3691], ["Ge", 0.1376, 0.858, 0.3645], ["Ge", 0.3782, 0.6167, 0.3651], ["Ge", 0.6305, 0.3601, 0.3708], ["Ge", 0.8906, 0.1185, 0.3687], ["Ge", 0.6248, 0.8777, 0.3666], ["Ge", 0.8706, 0.6229, 0.3714], ["Ge", 0.0026, 0.2509, 0.327], ["Ge", 0.2519, 0.9996, 0.3273], ["Ge", 0.9953, 0.7454, 0.3269], ["Ge", 0.2492, 0.4978, 0.3254], ["Ge", 0.5021, 0.2467, 0.3275], ["Ge", 0.7523, 0.0052, 0.3268], ["Ge", 0.5018, 0.7483, 0.3267], ["Ge", 0.7483, 0.4957, 0.3295], ["Ge", 0.125, 0.125, 0.2855], ["Ge", 0.375, 0.375, 0.2855], ["Ge", 0.125, 0.625, 0.2855], ["Ge", 0.375, 0.875, 0.2855], ["Ge", 0.625, 0.125, 0.2855], ["Ge", 0.875, 0.375, 0.2855], ["Ge", 0.625, 0.625, 0.2855], ["Ge", 0.875, 0.875, 0.2855], ["Ge", 0.0, 0.0, 0.2447], ["Ge", 0.25, 0.25, 0.2447], ["Ge", 0.0, 0.5, 0.2447], ["Ge", 0.25, 0.75, 0.2447], ["Ge", 0.5, 0.0, 0.2447], ["Ge", 0.75, 0.25, 0.2447], ["Ge", 0.5, 0.5, 0.2447], ["Ge", 0.75, 0.75, 0.2447], ["Ge", 0.125, 0.375, 0.2039], ["Ge", 0.375, 0.125, 0.2039], ["Ge", 0.125, 0.875, 0.2039], ["Ge", 0.375, 0.625, 0.2039], ["Ge", 0.625, 0.375, 0.2039], ["Ge", 0.875, 0.125, 0.2039], ["Ge", 0.625, 0.875, 0.2039], ["Ge", 0.875, 0.625, 0.2039], ["Ge", 0.0, 0.25, 0.1631], ["Ge", 0.25, 0.0, 0.1631], ["Ge", 0.0, 0.75, 0.1631], ["Ge", 0.25, 0.5, 0.1631], ["Ge", 0.5, 0.25, 0.1631], ["Ge", 0.75, 0.0, 0.1631], ["Ge", 0.5, 0.75, 0.1631], ["Ge", 0.75, 0.5, 0.1631], ["Ge", 0.125, 0.125, 0.1223], ["Ge", 0.375, 0.375, 0.1223], ["Ge", 0.125, 0.625, 0.1223], ["Ge", 0.375, 0.875, 0.1223], ["Ge", 0.625, 0.125, 0.1223], ["Ge", 0.875, 0.375, 0.1223], ["Ge", 0.625, 0.625, 0.1223], ["Ge", 0.875, 0.875, 0.1223], ["Ge", 0.0027, 0.0024, 0.0805], ["Ge", 0.2587, 0.2428, 0.0789], ["Ge", 0.0091, 0.494, 0.0801], ["Ge", 0.2528, 0.7505, 0.0794], ["Ge", 0.4986, 0.9993, 0.0798], ["Ge", 0.7547, 0.2531, 0.0817], ["Ge", 0.492, 0.5065, 0.0838], ["Ge", 0.7541, 0.7534, 0.0827], ["Ge", 0.1506, 0.3818, 0.0362], ["Ge", 0.3919, 0.1271, 0.034], ["Ge", 0.1326, 0.8862, 0.0392], ["Ge", 0.3743, 0.6177, 0.0376], ["Ge", 0.6297, 0.392, 0.0479], ["Ge", 0.8913, 0.1401, 0.0402], ["Ge", 0.6357, 0.8788, 0.0399], ["Ge", 0.8785, 0.6247, 0.0446], ["Ge", 0.0073, 0.2726, 0.9953], ["Ge", 0.2704, 0.9787, 0.9847], ["Ge", 0.0027, 0.7456, 0.004], ["Ge", 0.3115, 0.4484, 0.9857], ["Ge", 0.5519, 0.2748, 0.9947], ["Ge", 0.7374, 0.0466, 0.003], ["Ge", 0.5519, 0.7073, 0.0069], ["Ge", 0.7093, 0.5547, 0.0087], ["O", 0.5137, 0.1645, 0.9523], ["B", 0.6947, 0.9277, 0.8905], ["O", 0.5062, 0.7182, 0.6478], ["O", 0.7812, 0.0687, 0.7265], ["O", 0.5996, 0.998, 0.9107], ["O", 0.7322, 0.1015, 0.9529], ["O", 0.3817, 0.5467, 0.6743], ["P", 0.5016, 0.7931, 0.8717], ["O", 0.4633, 0.0138, 0.5362], ["O", 0.3515, 0.5302, 0.4961], ["O", 0.6724, 0.0951, 0.4329], ["O", 0.4283, 0.0488, 0.7906], ["P", 0.0948, 0.1579, 0.451], ["O", 0.2663, 0.0989, 0.949], ["O", 0.3135, 0.7137, 0.4571], ["P", 0.8465, 0.0756, 0.8442], ["P", 0.8999, 0.8831, 0.9397], ["O", 0.6542, 0.8282, 0.609], ["O", 0.0768, 0.2151, 0.9506], ["P", 0.5886, 0.7024, 0.6115], ["P", 0.046, 0.8629, 0.7149], ["P", 0.738, 0.0069, 0.4617], ["O", 0.9514, 0.1545, 0.7525], ["O", 0.0409, 0.9308, 0.6733], ["O", 0.9745, 0.4456, 0.4487], ["P", 0.3033, 0.2688, 0.8612], ["P", 0.6857, 0.9191, 0.6411], ["O", 0.4874, 0.3607, 0.669], ["O", 0.5389, 0.4138, 0.9034], ["O", 0.6587, 0.0155, 0.5], ["O", 0.0573, 0.1374, 0.6213], ["P", 0.5547, 0.3098, 0.8803], ["P", 0.4916, 0.7235, 0.5323], ["P", 0.0501, 0.2992, 0.518], ["O", 0.4346, 0.1652, 0.6512], ["O", 0.0555, 0.1782, 0.4938], ["O", 0.5241, 0.3863, 0.5038], ["O", 0.2856, 0.3891, 0.8498], ["O", 0.8933, 0.3684, 0.9811], ["O", 0.4591, 0.4065, 0.9845], ["P", 0.0131, 0.2686, 0.765], ["O", 0.1471, 0.378, 0.5104], ["O", 0.3597, 0.7308, 0.5248], ["O", 0.8188, 0.3648, 0.9111], ["O", 0.1602, 0.7127, 0.9153], ["P", 0.1741, 0.9784, 0.6773], ["P", 0.4792, 0.9278, 0.8008], ["O", 0.9572, 0.0735, 0.8645], ["O", 0.2853, 0.166, 0.829], ["O", 0.9199, 0.8453, 0.4166], ["O", 0.4506, 0.9038, 0.8422], ["O", 0.4356, 0.2338, 0.8734], ["O", 0.853, 0.1988, 0.5953], ["O", 0.1544, 0.1079, 0.696], ["P", 0.7943, 0.3875, 0.7452], ["O", 0.4446, 0.5011, 0.6067], ["O", 0.2721, 0.3214, 0.9524], ["P", 0.2779, 0.6508, 0.4944], ["O", 0.2264, 0.198, 0.4491], ["O", 0.6187, 0.1472, 0.6934], ["O", 0.2559, 0.1283, 0.759], ["O", 0.0672, 0.5124, 0.9313], ["P", 0.8633, 0.4092, 0.4721], ["O", 0.5656, 0.9953, 0.6422], ["O", 0.1205, 0.6575, 0.985], ["O", 0.7274, 0.8722, 0.6771], ["O", 0.1847, 0.9003, 0.7167], ["O", 0.9752, 0.0381, 0.5583], ["O", 0.5316, 0.7424, 0.9572], ["O", 0.71, 0.8767, 0.4498], ["O", 0.0118, 0.742, 0.7195], ["O", 0.418, 0.2735, 0.7805], ["O", 0.7722, 0.0079, 0.6195], ["O", 0.7985, 0.2068, 0.8373], ["P", 0.528, 0.9665, 0.5039], ["P", 0.5612, 0.1281, 0.6547], ["P", 0.3538, 0.168, 0.7899], ["O", 0.0385, 0.2551, 0.5603], ["P", 0.7884, 0.3899, 0.9508], ["O", 0.4195, 0.717, 0.7126], ["O", 0.5459, 0.6081, 0.5178], ["O", 0.6324, 0.8269, 0.8753], ["O", 0.3962, 0.8926, 0.973], ["B", 0.3878, 0.2773, 0.6671], ["O", 0.6467, 0.188, 0.6236], ["O", 0.5595, 0.8242, 0.5131], ["O", 0.5231, 0.5467, 0.4502], ["O", 0.2624, 0.9765, 0.6479], ["O", 0.3486, 0.8653, 0.4038], ["O", 0.5002, 0.7283, 0.5765], ["O", 0.2174, 0.2153, 0.8927], ["P", 0.6977, 0.8204, 0.7742], ["O", 0.6393, 0.1662, 0.7881], ["O", 0.3268, 0.25, 0.704], ["O", 0.2047, 0.9066, 0.8815], ["O", 0.1236, 0.2858, 0.7334], ["O", 0.921, 0.3484, 0.5094], ["O", 0.6119, 0.9283, 0.7917], ["O", 0.4722, 0.9381, 0.7107], ["O", 0.6121, 0.328, 0.8395], ["P", 0.2071, 0.2147, 0.9381], ["O", 0.8611, 0.0401, 0.4665], ["P", 0.0016, 0.1368, 0.5834], ["O", 0.7806, 0.5037, 0.4806], ["O", 0.858, 0.0289, 0.8001], ["O", 0.3109, 0.3489, 0.6428], ["P", 0.6186, 0.1179, 0.9297], ["O", 0.0236, 0.2205, 0.4214], ["O", 0.0017, 0.8698, 0.9088], ["O", 0.9351, 0.3724, 0.7489], ["O", 0.2801, 0.562, 0.9506], ["O", 0.7553, 0.3607, 0.7891], ["O", 0.684, 0.3162, 0.9674], ["O", 0.1592, 0.645, 0.5086], ["O", 0.1388, 0.6176, 0.4225], ["O", 0.4727, 0.9657, 0.4637], ["O", 0.7421, 0.0019, 0.8592], ["B", 0.4517, 0.824, 0.9462], ["O", 0.7853, 0.8839, 0.9168], ["P", 0.2187, 0.1972, 0.7216], ["P", 0.1487, 0.6033, 0.944], ["O", 0.7549, 0.5211, 0.9606], ["P", 0.1419, 0.853, 0.9132], ["O", 0.9061, 0.7639, 0.9626], ["O", 0.9153, 0.9806, 0.968], ["O", 0.8046, 0.2989, 0.4525], ["O", 0.3812, 0.3699, 0.4256], ["O", 0.0578, 0.2793, 0.8037], ["P", 0.3843, 0.6831, 0.669], ["P", 0.4885, 0.5015, 0.491], ["O", 0.7513, 0.2811, 0.722], ["P", 0.7816, 0.1463, 0.6266], ["O", 0.7224, 0.7305, 0.8021], ["O", 0.1634, 0.8933, 0.9553], ["O", 0.6381, 0.2061, 0.8954], ["O", 0.7599, 0.5026, 0.7322], ["O", 0.9891, 0.9569, 0.7434], ["O", 0.6098, 0.7784, 0.7401], ["O", 0.6143, 0.138, 0.0184], ["O", 0.4233, 0.8342, 0.7732], ["O", 0.4301, 0.8358, 0.9074], ["O", 0.0913, 0.0223, 0.445], ["O", 0.7985, 0.8875, 0.7552], ["B", 0.7459, 0.1704, 0.7041], ["P", 0.4831, 0.826, 0.7303], ["O", 0.2795, 0.7369, 0.6539], ["P", 0.411, 0.4456, 0.6427], ["O", 0.8187, 0.1712, 0.6677], ["P", 0.6955, 0.2565, 0.8112], ["P", 0.8704, 0.0216, 0.7557], ["O", 0.6677, 0.6039, 0.6096], ["O", 0.4737, 0.6812, 0.8543]]}, "structure_after_r2scan": {"lattice_angstrom": [[11.361, 0.0, 0.0], [0.0, 11.361, 0.0], [0.0, 0.0, 34.823]], "sites_fractional": [["Ge", 0.999, 0.976, 0.4038], ["Ge", 0.2683, 0.2724, 0.4044], ["Ge", 0.0229, 0.527, 0.4052], ["Ge", 0.248, 0.7328, 0.4053], ["Ge", 0.4636, 0.9657, 0.4059], ["Ge", 0.7468, 0.2264, 0.4095], ["Ge", 0.4747, 0.472, 0.4032], ["Ge", 0.772, 0.7992, 0.4077], ["Ge", 0.122, 0.3779, 0.3668], ["Ge", 0.3732, 0.1239, 0.368], ["Ge", 0.131, 0.8637, 0.3649], ["Ge", 0.3748, 0.6178, 0.3645], ["Ge", 0.6268, 0.3618, 0.3694], ["Ge", 0.8853, 0.1231, 0.3687], ["Ge", 0.6234, 0.8819, 0.3653], ["Ge", 0.8657, 0.6276, 0.3712], ["Ge", 0.0015, 0.2506, 0.3262], ["Ge", 0.2495, 0.9988, 0.3263], ["Ge", 0.9933, 0.7468, 0.3266], ["Ge", 0.2478, 0.4969, 0.3246], ["Ge", 0.4988, 0.2465, 0.3265], ["Ge", 0.7529, 0.0062, 0.3259], ["Ge", 0.501, 0.7479, 0.3262], ["Ge", 0.7479, 0.4972, 0.3285], ["Ge", 0.125, 0.125, 0.2855], ["Ge", 0.375, 0.375, 0.2855], ["Ge", 0.125, 0.625, 0.2855], ["Ge", 0.375, 0.875, 0.2855], ["Ge", 0.625, 0.125, 0.2855], ["Ge", 0.875, 0.375, 0.2855], ["Ge", 0.625, 0.625, 0.2855], ["Ge", 0.875, 0.875, 0.2855], ["Ge", 0.0, 0.0, 0.2447], ["Ge", 0.25, 0.25, 0.2447], ["Ge", 0.0, 0.5, 0.2447], ["Ge", 0.25, 0.75, 0.2447], ["Ge", 0.5, 0.0, 0.2447], ["Ge", 0.75, 0.25, 0.2447], ["Ge", 0.5, 0.5, 0.2447], ["Ge", 0.75, 0.75, 0.2447], ["Ge", 0.125, 0.375, 0.2039], ["Ge", 0.375, 0.125, 0.2039], ["Ge", 0.125, 0.875, 0.2039], ["Ge", 0.375, 0.625, 0.2039], ["Ge", 0.625, 0.375, 0.2039], ["Ge", 0.875, 0.125, 0.2039], ["Ge", 0.625, 0.875, 0.2039], ["Ge", 0.875, 0.625, 0.2039], ["Ge", 0.0, 0.25, 0.1631], ["Ge", 0.25, 0.0, 0.1631], ["Ge", 0.0, 0.75, 0.1631], ["Ge", 0.25, 0.5, 0.1631], ["Ge", 0.5, 0.25, 0.1631], ["Ge", 0.75, 0.0, 0.1631], ["Ge", 0.5, 0.75, 0.1631], ["Ge", 0.75, 0.5, 0.1631], ["Ge", 0.125, 0.125, 0.1223], ["Ge", 0.375, 0.375, 0.1223], ["Ge", 0.125, 0.625, 0.1223], ["Ge", 0.375, 0.875, 0.1223], ["Ge", 0.625, 0.125, 0.1223], ["Ge", 0.875, 0.375, 0.1223], ["Ge", 0.625, 0.625, 0.1223], ["Ge", 0.875, 0.875, 0.1223], ["Ge", 0.9959, 0.0047, 0.0787], ["Ge", 0.2604, 0.2411, 0.0775], ["Ge", 0.0055, 0.4951, 0.0804], ["Ge", 0.25, 0.7501, 0.0788], ["Ge", 0.4949, 0.9966, 0.0828], ["Ge", 0.7558, 0.2525, 0.0827], ["Ge", 0.4885, 0.5093, 0.0846], ["Ge", 0.7513, 0.7563, 0.0829], ["Ge", 0.1307, 0.3689, 0.0364], ["Ge", 0.3805, 0.0953, 0.0323], ["Ge", 0.1244, 0.8805, 0.037], ["Ge", 0.3661, 0.6128, 0.0372], ["Ge", 0.6406, 0.4049, 0.0519], ["Ge", 0.8667, 0.1311, 0.0361], ["Ge", 0.6171, 0.872, 0.0416], ["Ge", 0.8758, 0.628, 0.0446], ["Ge", 0.9832, 0.2662, 0.9942], ["Ge", 0.2462, 0.9509, 0.9795], ["Ge", 0.9923, 0.7451, 0.0025], ["Ge", 0.2881, 0.4439, 0.9918], ["Ge", 0.5535, 0.309, 0.0005], ["Ge", 0.6809, 0.0531, 0.008], ["Ge", 0.54, 0.7025, 0.0073], ["Ge", 0.7077, 0.5616, 0.0092], ["O", 0.4635, 0.1251, 0.9471], ["B", 0.6781, 0.9116, 0.8876], ["O", 0.5162, 0.7142, 0.6446], ["O", 0.7482, 0.0711, 0.7294], ["O", 0.5801, 0.977, 0.9056], ["O", 0.6832, 0.0751, 0.9568], ["O", 0.36, 0.5663, 0.6671], ["P", 0.4893, 0.7682, 0.8693], ["O", 0.4409, 0.0228, 0.532], ["O", 0.3287, 0.5444, 0.491], ["O", 0.6641, 0.1004, 0.4308], ["O", 0.3902, 0.0402, 0.7958], ["P", 0.0824, 0.1682, 0.4512], ["O", 0.2157, 0.0715, 0.9467], ["O", 0.2942, 0.7366, 0.4565], ["P", 0.8271, 0.0662, 0.8449], ["P", 0.8877, 0.8812, 0.9358], ["O", 0.6357, 0.8527, 0.6045], ["O", 0.0476, 0.2133, 0.9493], ["P", 0.5878, 0.7186, 0.6053], ["P", 0.9969, 0.8754, 0.7037], ["P", 0.7253, 0.0137, 0.461], ["O", 0.9255, 0.1561, 0.7482], ["O", 0.993, 0.9648, 0.6667], ["O", 0.9632, 0.4552, 0.4468], ["P", 0.2788, 0.2676, 0.8635], ["P", 0.6692, 0.9394, 0.6372], ["O", 0.4638, 0.3725, 0.6754], ["O", 0.5099, 0.3974, 0.9077], ["O", 0.6393, 0.0224, 0.4979], ["O", 0.0367, 0.1763, 0.6238], ["P", 0.5303, 0.2957, 0.884], ["P", 0.4703, 0.7325, 0.5294], ["P", 0.0318, 0.3145, 0.5166], ["O", 0.4102, 0.1769, 0.6539], ["O", 0.0426, 0.1909, 0.4941], ["O", 0.4945, 0.3955, 0.5028], ["O", 0.2609, 0.3887, 0.8529], ["O", 0.866, 0.3618, 0.9815], ["O", 0.4345, 0.3936, 0.9859], ["P", 0.9866, 0.2656, 0.7652], ["O", 0.1297, 0.3929, 0.5099], ["O", 0.337, 0.7368, 0.5249], ["O", 0.7968, 0.3622, 0.91], ["O", 0.1244, 0.6706, 0.9117], ["P", 0.132, 0.9947, 0.6698], ["P", 0.4505, 0.9204, 0.8007], ["O", 0.9338, 0.0625, 0.8673], ["O", 0.2518, 0.1697, 0.8296], ["O", 0.9146, 0.8518, 0.4173], ["O", 0.4283, 0.8782, 0.8406], ["O", 0.4112, 0.2261, 0.8719], ["O", 0.8283, 0.2334, 0.6], ["O", 0.1307, 0.1122, 0.6963], ["P", 0.7681, 0.3876, 0.7498], ["O", 0.4661, 0.4914, 0.6089], ["O", 0.2534, 0.2867, 0.9628], ["P", 0.2554, 0.6651, 0.4917], ["O", 0.2138, 0.2068, 0.4487], ["O", 0.5911, 0.1534, 0.6962], ["O", 0.2316, 0.1287, 0.7588], ["O", 0.0441, 0.4735, 0.9354], ["P", 0.8493, 0.4212, 0.4688], ["O", 0.5455, 0.0094, 0.6423], ["O", 0.0926, 0.6373, 0.9832], ["O", 0.7204, 0.8917, 0.6718], ["O", 0.1388, 0.895, 0.7038], ["O", 0.9465, 0.0634, 0.5645], ["O", 0.5209, 0.7284, 0.9569], ["O", 0.7014, 0.884, 0.4486], ["O", 0.9488, 0.7586, 0.7021], ["O", 0.3962, 0.2652, 0.7816], ["O", 0.7465, 0.0352, 0.6157], ["O", 0.776, 0.1973, 0.8405], ["P", 0.5077, 0.9766, 0.5], ["P", 0.5364, 0.14, 0.657], ["P", 0.3255, 0.1648, 0.7918], ["O", 0.0157, 0.2772, 0.56], ["P", 0.7672, 0.3843, 0.9498], ["O", 0.404, 0.7335, 0.7054], ["O", 0.5228, 0.6166, 0.5151], ["O", 0.6189, 0.8067, 0.8722], ["O", 0.3824, 0.8792, 0.9691], ["B", 0.3636, 0.2911, 0.6695], ["O", 0.6199, 0.209, 0.6275], ["O", 0.5353, 0.8323, 0.5091], ["O", 0.5076, 0.5511, 0.448], ["O", 0.2141, 0.9959, 0.6386], ["O", 0.353, 0.8637, 0.3988], ["O", 0.4873, 0.7379, 0.5738], ["O", 0.1987, 0.2139, 0.8957], ["P", 0.663, 0.8285, 0.7698], ["O", 0.614, 0.1628, 0.7921], ["O", 0.2947, 0.2635, 0.7044], ["O", 0.1856, 0.8559, 0.8757], ["O", 0.0974, 0.2884, 0.7348], ["O", 0.9034, 0.3611, 0.5071], ["O", 0.5824, 0.9323, 0.7909], ["O", 0.4172, 0.9603, 0.7089], ["O", 0.5941, 0.3233, 0.8443], ["P", 0.1806, 0.2002, 0.9411], ["O", 0.8458, 0.05, 0.469], ["P", 0.9796, 0.1676, 0.5862], ["O", 0.7664, 0.5163, 0.4763], ["O", 0.8533, 0.0356, 0.7997], ["O", 0.2995, 0.362, 0.6417], ["P", 0.5756, 0.0908, 0.9295], ["O", 0.0101, 0.2305, 0.4219], ["O", 0.9822, 0.8389, 0.9047], ["O", 0.9094, 0.3729, 0.7516], ["O", 0.2543, 0.5367, 0.9507], ["O", 0.7337, 0.3549, 0.7933], ["O", 0.6626, 0.3018, 0.964], ["O", 0.1362, 0.6579, 0.5053], ["O", 0.1375, 0.6178, 0.4201], ["O", 0.4574, 0.9777, 0.4595], ["O", 0.7238, 0.9841, 0.8548], ["B", 0.4391, 0.8055, 0.9443], ["O", 0.7699, 0.8747, 0.9142], ["P", 0.1931, 0.2008, 0.7222], ["P", 0.1215, 0.5725, 0.9443], ["O", 0.7289, 0.5132, 0.9603], ["P", 0.1202, 0.8121, 0.9084], ["O", 0.8853, 0.7731, 0.9648], ["O", 0.9173, 0.9898, 0.9566], ["O", 0.7904, 0.3106, 0.4498], ["O", 0.3735, 0.3708, 0.4234], ["O", 0.0275, 0.2638, 0.8045], ["P", 0.3837, 0.7005, 0.6607], ["P", 0.465, 0.5104, 0.4881], ["O", 0.724, 0.2841, 0.7255], ["P", 0.7561, 0.1699, 0.6285], ["O", 0.668, 0.7206, 0.7913], ["O", 0.1516, 0.8503, 0.9501], ["O", 0.6096, 0.1886, 0.8976], ["O", 0.7339, 0.504, 0.738], ["O", 0.9592, 0.9582, 0.7386], ["O", 0.5846, 0.8205, 0.7309], ["O", 0.545, 0.1528, 0.0163], ["O", 0.3989, 0.8351, 0.7691], ["O", 0.4169, 0.8068, 0.9051], ["O", 0.0785, 0.0325, 0.4456], ["O", 0.7765, 0.8906, 0.7587], ["B", 0.7176, 0.1744, 0.707], ["P", 0.4501, 0.8477, 0.7254], ["O", 0.2962, 0.7672, 0.6402], ["P", 0.4053, 0.4523, 0.6432], ["O", 0.7911, 0.1756, 0.6706], ["P", 0.6726, 0.2508, 0.8155], ["P", 0.8466, 0.0247, 0.7555], ["O", 0.6779, 0.6326, 0.5988], ["O", 0.4641, 0.6566, 0.8514]]}, "definitions": "The barrier for holes is the channel's valence edge less the insulator's, and that for electrons is the insulator's conduction edge less the channel's. By our own rule, the glass's valence edge passes over one filled level for every 20 anions, which in oxides usually puts it 0.2 to 0.7 eV under the highest, and with nitrogen can put it further. Its conduction edge passes over up to as many empty levels that are spread over fewer than ten atoms.", "run_times": ["r²SCAN and HSE06 on the channel's crystal in our DFT code (8 atoms): 44 s on 16 vCPUs (Intel Xeon).", "melt, quench and vibrations of the glass with PET-MAD, 6 runs (109 atoms): 2,769 to 3,545 s each on 4 vCPUs (AMD EPYC).", "r²SCAN relaxation of the glass in our DFT code, 5 runs (109 atoms): 585 to 1,845 s each on 16 vCPUs (AMD EPYC, Intel Xeon).", "levels of the glass in our DFT code, once with HSE06 and twice with dielectric-dependent PBE0, 5 runs (109 atoms): 256 to 562 s each on 16 vCPUs (AMD EPYC, Intel Xeon).", "r²SCAN relaxation of the glass in our DFT code, with no result: 3,229 s on 16 vCPUs (Intel Xeon).", "melt and quench of the insulator on the channel with PET-MAD, 10 runs (240 atoms): 537 to 1,461 s each on 16 vCPUs (AMD EPYC, Intel Xeon).", "r²SCAN relaxation of the stack in our DFT code, 10 runs (240 atoms): 346 to 1,359 s each on 16 vCPUs (AMD EPYC, Intel Xeon)."]}